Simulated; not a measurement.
{"formula": "Sr2Zn4In3Ga", "space_group": "P-4m2", "property": "electric field gradients and quadrupole couplings", "method": {"name": "r²SCAN", "program": "dft", "known_error": "In our tests on 74 crystals, 83 quadrupole couplings of various elements lay typically 10% from the measured ones, and within 25% four times in five, though small ones can be far off."}, "notes": ["The gradients are for atoms at rest. Vzz is the tensor's principal value of largest size. A coupling is the size of eQVzz/h, for the isotope's tabulated quadrupole moment Q (Stone, IAEA, INDC(NDS)-0833, 2021). A site's number counts its element's sites in the structure's order.", "Spin–orbit coupling is left out, which can move the gradients at and beside In. In our tests it moved some heavy elements' by next to nothing, and Bi's in Bi₂Se₃ by over half."], "caution": "Some of these results are doubtful; see the notes after them.", "values": {"sites": {"Sr": {"Vzz_1e21_V_per_m2": 2.2, "asymmetry": 0.12, "isotope": "87Sr", "quadrupole_coupling_size_MHz": 16.2, "highest_NQR_line_MHz": 2.7}, "Zn1": {"Vzz_1e21_V_per_m2": -2.15, "asymmetry": 0.0, "isotope": "67Zn", "quadrupole_coupling_size_MHz": 6.33, "highest_NQR_line_MHz": 1.9}, "Zn2": {"Vzz_1e21_V_per_m2": -2.12, "asymmetry": 0.0, "isotope": "67Zn", "quadrupole_coupling_size_MHz": 6.25, "highest_NQR_line_MHz": 1.87}, "Zn3": {"Vzz_1e21_V_per_m2": 0.69, "asymmetry": 0.45, "isotope": "67Zn", "quadrupole_coupling_size_MHz": 2.04, "highest_NQR_line_MHz": 0.591}, "In1": {"Vzz_1e21_V_per_m2": -9.02, "asymmetry": 0.0, "isotope": "115In", "quadrupole_coupling_size_MHz": 168, "highest_NQR_line_MHz": 28.1}, "In2": {"Vzz_1e21_V_per_m2": null}, "Ga": {"Vzz_1e21_V_per_m2": -4.51, "asymmetry": 0.0, "Vzz_axis": "along c", "isotope": "69Ga", "quadrupole_coupling_size_MHz": 18.6, "highest_NQR_line_MHz": 9.32}}}, "structure": {"cell": {"a": 4.508, "c": 11.353}, "sites": [["Sr", "2g", 0, 0.5, 0.2527], ["Zn", "1a", 0, 0, 0], ["Zn", "1b", 0.5, 0.5, 0], ["Zn", "2g", 0, 0.5, 0.6313], ["In", "1c", 0.5, 0.5, 0.5], ["In", "2g", 0, 0.5, 0.8662], ["Ga", "1d", 0, 0, 0.5]], "relaxed_in": "r²SCAN", "starting_structure": "a calculated one from the Alexandria database"}, "ground_state": {"method": "r²SCAN", "program": "dft", "energy_above_hull_meV_per_atom": 67, "magnetic_order": "none"}, "notes_on_the_results": {"notes": ["In 10²¹ V/m², Vzz comes out as −0.41 (asymmetry 0.09) at In2. That isn't given as a value, since it changes much with the k-points.", "By Löwdin's projections, Ga's p orbital along the axis of Vzz holds 0.99 electrons, and the two across it 0.77 each on average. These counts move charge from anions to cations, so they compare only between sites with like neighbours, and to about 0.03 electron. In our tests such counts followed large changes of a gradient, but not always those of about 10%.", "At Sr, Zn1, Zn2, Zn3 and In1, a coarser mesh of k-points may change the gradient by up to a quarter, or by 0.04 × 10²¹ V/m² where it is small."]}, "run_times": {"this_property": ["r²SCAN single point with electric field gradients (10 atoms, 1,620 k-points): 31 s on 16 vCPUs (AMD EPYC).", "r²SCAN single point with electric field gradients (10 atoms, 784 k-points): 58 s on 4 vCPUs (AMD EPYC).", "r²SCAN single point (10 atoms, 384 k-points): 28 s on 4 vCPUs (AMD EPYC).", "Together these used 14 vCPU-minutes."]}}